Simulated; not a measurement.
{"reaction": "Te(SH)2 → Te(SH) + SH", "what": "Loss of SH from bis(sulfanyl)tellurium as a radical, in the gas", "ligands": {"SH": "sulfanyl"}, "about": "Each species is calculated as one uncharged molecule in vacuum, in its lowest form found, whatever its form in a real solid, liquid or vapour. Molecules are chosen to fill series, and some have never been made.", "series": ["Loss of SH from M(SH)2 as a radical, in the gas", "Loss of X from TeX2 as a radical, in the gas", "Loss of SH from Te(SH)Z as a radical, in the gas"], "method": {"program": "The DFT code, in Gaussian basis sets, with all electrons and scalar relativity (X2C).", "structures": "Shapes, conformers and spins were searched with the learned potential OrbMol-v2. The lowest few of each spin were then relaxed in PBE0-D3(BJ), which also gave the harmonic vibrations. That used x2c-TZVPPall on C and H, and the energies' basis on other atoms.", "energies": "Single points on those structures, each with a search for lower electronic states, in x2c-TZVPPall (quadruple zeta from K on) with added diffuse functions, and with no counterpoise correction. Open shells are unrestricted, and so is a singlet where that lowers it. Each species has the spin that is lowest in ωB97M-V, which is the main method. ωB97M(2) is a double hybrid.", "CCSD(T)": "On restricted Hartree–Fock orbitals, in x2c-TZVPPall, plus MP2's change on going to x2c-QZVPPall with added diffuse functions. Hf to Hg instead have cc-pwCVTZ-PP and cc-pwCVQZ-PP, with core potentials. The valence is correlated, with any shells just under it, and the rest is frozen. It isn't extrapolated to a complete basis.", "thermal_terms": "An ideal gas at 1 bar, of rigid rotors with PBE0-D3(BJ)'s unscaled harmonic vibrations. The entropy of modes under about 100 cm⁻¹ is damped by Grimme's formula. Only one conformer counts, so entropies and free energies of floppy molecules are rough. All the methods share these terms, and the spin–orbit shift.", "charges_and_bond_orders": "Intrinsic charges and spin populations come from the DFT code's own form of intrinsic atomic orbitals, and bond orders are Wiberg–Mayer indices in similar orbitals.", "spin_orbit_coupling": "Its shift is that of self-consistent two-component PBE0, in a triple-zeta basis with spin–orbit core potentials on heavy atoms. A light degenerate radical has its first-order lowering instead, and a free F, Cl or Br atom has its hydride's shift plus that lowering (an atom's from the DFT code's built-in PBE atom)."}, "check_against_measurements": "This reaction counts as unchecked, as the check had too few cases like it. On 36 measured main-group bond enthalpies (nearly all to H, halogens or alkyls, and none of them to Ga or In), ωB97M-V is off by a mean of 10 kJ/mol (3.1%), and passes the marks that were set beforehand.", "check_of_the_search": "Of 139 random reactions that were searched again, with 2.5 times the effort and other random starts, 0 of 263 species and 2 of 32 saddles came out over 4 kJ/mol lower. The largest fall in a barrier was 41 kJ/mol (13%). The reaction enthalpies moved by a mean of 0.1 kJ/mol (0.04%). That leaves out 1 whose repeat hadn't ended.", "products_less_reactants": {"enthalpy_at_298_K_kJ_per_mol": {"ωB97M-V": 214.7, "PBE0-D3(BJ)": 221.0, "r²SCAN-D4": 214.1, "ωB97M(2)": 218.9, "CCSD(T)": 213.0}, "agreement": "The 5 values agree on its sign. They span 8 kJ/mol, or 4% of ωB97M-V's.", "its_parts_kJ_per_mol": {"ωB97M-V electronic energy": 231.3, "spin–orbit shift": -9.6, "PBE0-D3(BJ) zero-point energy": -11.0, "heating to 298 K": 4.1}, "PBE0-D3(BJ)_entropy_at_298_K_J_per_mol_K": 147, "ωB97M-V_Gibbs_energy_at_1_bar_kJ_per_mol": {"298 K": 171, "500 K": 141, "700 K": 112}, "D3(BJ)_dispersion's_part_of_PBE0's_value_kJ_per_mol": 7.4}, "the_broken_bond_in_PBE0-D3(BJ)": {"ligand": "SH", "distances_Å": {"Te–S": 2.376}, "bond_order": 0.99, "relaxed_force_constant_N_per_m": 198, "ligand's_intrinsic_charge_e": -0.15, "ligand's_Bader_charge_e": -0.28, "electronic_energy_to_part_the_unrelaxed_fragments_kJ_per_mol": 238, "their_relaxation_afterwards_kJ_per_mol": {"the rest": -1, "the ligand": 0}}, "ceilings_on_the_rate": {"method": "A rough ceiling, as no path was searched: the equilibrium constant, times the rate at which the two products would rejoin if every collision of hard spheres 5 Å across did so, and at most kT/h. A barrier to rejoining, a change of spin or the need to line up makes the real rate lower, perhaps by powers of ten. It's the forward rate alone, in the high-pressure limit, so a small molecule at a reactor's pressure can be far slower, and a surface far faster. The rates aren't checked against measurements, and an error of 10 kJ/mol changes one 8-fold at 300 °C. The methods share their entropies, whose error can be tenfold too, and isn't in the spread.", "200 °C": {"log10_of_the_rate_per_s": {"ωB97M-V": -6.1, "PBE0-D3(BJ)": -6.8, "r²SCAN-D4": -6.1, "ωB97M(2)": -6.6, "CCSD(T)": -6.0}, "spread_across_methods_in_powers_of_ten": 0.9, "in_ωB97M-V": {"set_by": "the products' parting", "ΔH_kJ_per_mol": 214, "log10_of_the_prefactor_of_exp(−ΔH/RT)_per_s": 17.5}}, "300 °C": {"log10_of_the_rate_per_s": {"ωB97M-V": -2.1, "PBE0-D3(BJ)": -2.6, "r²SCAN-D4": -2.0, "ωB97M(2)": -2.4, "CCSD(T)": -1.9}, "spread_across_methods_in_powers_of_ten": 0.7, "in_ωB97M-V": {"set_by": "the products' parting", "ΔH_kJ_per_mol": 214, "log10_of_the_prefactor_of_exp(−ΔH/RT)_per_s": 17.4}}, "400 °C": {"log10_of_the_rate_per_s": {"ωB97M-V": 0.8, "PBE0-D3(BJ)": 0.3, "r²SCAN-D4": 0.9, "ωB97M(2)": 0.5, "CCSD(T)": 0.9}, "spread_across_methods_in_powers_of_ten": 0.6, "in_ωB97M-V": {"set_by": "the products' parting", "ΔH_kJ_per_mol": 213, "log10_of_the_prefactor_of_exp(−ΔH/RT)_per_s": 17.3}}}, "species": [{"species": "Te(SH)2", "name": "bis(sulfanyl)tellurium", "formula": "H2S2Te", "spin": "singlet", "starts_relaxed": {"by the learned potential": 32, "by DFT, until clearly higher": 4}, "in_PBE0-D3(BJ)": {"bonds_to_the_centre": [{"ligand": "SH", "count": 2, "distances_Å": {"Te–S": 2.376}, "bond_order": 0.99, "relaxed_force_constant_N_per_m": 198, "ligand's_intrinsic_charge_e": -0.15}], "angles_degrees": {"S–Te–S": [103]}, "centre's_charge_e": {"intrinsic": 0.3, "Bader": 0.56}, "dipole_moment_D": 0.48, "highest_filled_level_eV": -6.77, "orbital_gap_eV": 4.97, "zero_point_energy_kJ_per_mol": 50.2, "entropy_at_298_K_J_per_mol_K": 324, "strongest_harmonic_infrared_bands_[cm⁻¹,km/mol]": [[303, 16], [315, 13], [351, 29], [764, 5], [2692, 3]], "atoms_Å": "Te 0.000 0.000 0.000; S -2.318 -0.236 -0.467; H -2.422 0.791 -1.327; S 1.020 -1.276 -1.726; H 0.989 -2.464 -1.099"}}, {"species": "Te(SH)", "name": "(sulfanyl)tellurium", "formula": "HSTe", "spin": "doublet", "⟨S²⟩_in_ωB97M-V": 0.754, "starts_relaxed": {"by the learned potential": 8, "by DFT, until clearly higher": 3}, "in_PBE0-D3(BJ)": {"bonds_to_the_centre": [{"ligand": "SH", "count": 1, "distances_Å": {"Te–S": 2.334}, "bond_order": 1.27, "relaxed_force_constant_N_per_m": 237, "ligand's_intrinsic_charge_e": -0.05}], "centre's_charge_e": {"intrinsic": 0.05, "Bader": 0.23}, "centre's_intrinsic_spin_population": 0.83, "dipole_moment_D": 0.82, "highest_filled_level_eV": -6.4, "orbital_gap_eV": 2.6, "zero_point_energy_kJ_per_mol": 23.0, "entropy_at_298_K_J_per_mol_K": 275, "strongest_harmonic_infrared_bands_[cm⁻¹,km/mol]": [[395, 7], [782, 2], [2671, 1]], "atoms_Å": "Te 0.000 0.000 0.000; S -1.118 -0.855 1.863; H -1.933 0.187 2.112"}}, {"species": "SH", "name": "sulfanyl radical", "formula": "HS", "smiles": "[SH]", "spin": "doublet", "⟨S²⟩_in_ωB97M-V": 0.753}], "run_times": ["search over shapes, conformers and spins, with the learned potential OrbMol-v2, 3 runs (2 to 5 atoms): 11 to 27 s each on 4 vCPUs (AMD EPYC).", "PBE0-D3(BJ) relaxations and vibrations, in the DFT code, 3 runs (2 to 5 atoms): 5 to 182 s each on 4 vCPUs (AMD EPYC).", "single points in four functionals, with PBE0's charges and bond orders, in the DFT code, 3 runs (2 to 5 atoms): 8 to 51 s each on 4 vCPUs (AMD EPYC).", "PBE0 single points without and with spin–orbit coupling, in the DFT code, 3 runs (2 to 5 atoms): 4 to 18 s each on 4 vCPUs (AMD EPYC).", "CCSD(T) in a triple-zeta basis, and MP2 in a quadruple-zeta one, in the DFT code (5 atoms): 17 s on 8 vCPUs (AMD EPYC).", "CCSD(T) in a triple-zeta basis, and MP2 in a quadruple-zeta one, in the DFT code, 2 runs (2 to 3 atoms): 4 to 22 s each on 4 vCPUs (AMD EPYC).", "PBE0-D3(BJ) single points of the two unrelaxed fragments, in the DFT code (3 atoms): 7 s on 4 vCPUs (AMD EPYC)."]}